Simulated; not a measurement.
{"formula": "GaTiSe3", "space_group": "Pnma", "property": "a calculation that gave no result", "of": {"calculation": "a fit to the energies of spin orders", "settings": {"transition": "Néel"}}, "method": {"name": "a fit to the energies of spin orders, for the crystal as relaxed in r²SCAN+rVV10", "program": "The DFT code for the ground state"}, "notes": ["The remaining notes are on the crystal's structure and ground state.", "r²SCAN+rVV10 can choose the wrong magnetic order, or give one to a crystal that really has none."], "caution": "The crystal's structure or ground state is in some doubt; see the notes after the results.", "structure": {"cell": {"a": 10.404, "b": 3.723, "c": 12.531}, "sites": [["Ga", "4c", 0.2081, 0.25, 0.2106], ["Ti", "4c", 0.4213, 0.25, 0.9025], ["Se", "4c", 0.2551, 0.25, 0.3961], ["Se", "4c", 0.4055, 0.25, 0.1043], ["Se", "4c", 0.4303, 0.25, 0.6798]], "relaxed_in": "r²SCAN+rVV10", "starting_structure": "a calculated one from the Open Quantum Materials Database"}, "ground_state": {"method": "r²SCAN+rVV10", "program": "dft", "energy_above_hull_meV_per_atom": 58, "magnetic_order": "antiferromagnetic"}, "notes_on_the_results": {"notes": ["The calculation in r²SCAN+rVV10 gave no ordering temperature. The couplings were to be fitted to the energies of collinear orders. 12 runs were made, in cells of up to 40 atoms, of which 2 are left out, for moments that changed their sizes or directions. The k-meshes have 24 to 48 points. That leaves too few to fix the couplings, so there are no values. Spins that turn over or change size with their order don't follow a Heisenberg model.", "The remaining notes are on the crystal's structure and ground state.", "Calculated moments can open a gap as narrow as this crystal's in one that is really a metal, as r²SCAN's do in TaSe₂, though a real gap may also be wider."]}, "run_times": {"this_calculation": ["r²SCAN+rVV10 single point, 15 runs (spin-polarised): from 18 s (20 atoms, 48 k-points) to 40 s (40 atoms, 24 k-points) on 16 vCPUs, summing to 7.4 min."]}}